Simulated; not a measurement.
{"formula": "P", "space_group": "P-1", "property": "band gap", "method": {"name": "HSE06, without phonons or spin–orbit coupling, but for the values that name the coupling", "program": "dft", "known_error": "In our tests on 150 semiconductors to which it gave 1 to 4 eV, HSE06 missed the measured gap by 0.3 eV on average, and was up to about 1 eV too narrow in ionic ones."}, "notes": ["HSE06's band edges were sought on its k-mesh, at points where the ground state's bands lie at or near their edges, and where its own levels pointed to a narrower gap. So a place that symmetry doesn't fix is usually taken from those bands, and is only rough.", "Coordinates of k are in the reciprocal axes of the conventional cell."], "structure": {"cell": {"a": 7.134, "b": 11.683, "c": 12.378, "alpha": 105.02, "beta": 107.14, "gamma": 96.34}, "sites": [["P", "2i", 0.0043, 0.4297, 0.3366], ["P", "2i", 0.0362, 0.9495, 0.4209], ["P", "2i", 0.0379, 0.1029, 0.3457], ["P", "2i", 0.0368, 0.4731, 0.7955], ["P", "2i", 0.0466, 0.9887, 0.8462], ["P", "2i", 0.0823, 0.4172, 0.0657], ["P", "2i", 0.1193, 0.8342, 0.9081], ["P", "2i", 0.1811, 0.27, 0.1345], ["P", "2i", 0.2306, 0.6586, 0.3328], ["P", "2i", 0.2343, 0.8273, 0.6478], ["P", "2i", 0.2421, 0.7242, 0.7733], ["P", "2i", 0.2506, 0.1858, 0.6565], ["P", "2i", 0.2574, 0.7756, 0.2233], ["P", "2i", 0.2899, 0.3689, 0.3291], ["P", "2i", 0.298, 0.2406, 0.848], ["P", "2i", 0.3635, 0.0808, 0.9055], ["P", "2i", 0.3842, 0.6705, 0.089], ["P", "2i", 0.4038, 0.4989, 0.1291], ["P", "2i", 0.4628, 0.5449, 0.3249], ["P", "2i", 0.4889, 0.9736, 0.7724], ["P", "2i", 0.4891, 0.0824, 0.65]], "relaxed_in": "r²SCAN+rVV10", "starting_structure": "a calculated one from the Materials Project"}, "values": {"band_gap_eV": 2.34, "gap_type": "indirect", "valence_top_at": "zone-boundary point k = (0, 0.5, 0)", "conduction_bottom_at": "near k = (0.12, −0.58, 0.21)", "least_direct_gap_eV": 2.4, "least_direct_gap_at": "near k = (0.05, 0.47, −0.02)", "band_gap_with_spin_orbit_eV": 2.34}, "measured": ["Measured on P (black phosphorus): band gap 0.3 eV (layered).", "Measured on P (black phosphorus (orthorhombic), Cmce): band gap 0.33 eV (4.4 K, scanning tunneling spectroscopy).", "Measured on P (black, Cmce): band gap 0.31 eV (electrical and photoconductivity measurements).", "Measured on P (black phosphorus, Cmce): band gap 0.3 eV (direct).", "Measured on P (orthorhombic black phosphorus (A17), Cmce): band gap 0.35 eV.", "Measured on P (orthorhombic layered black phosphorus, Cmce): band gap 0.3 eV (electrical measurements)."], "ground_state": {"method": "r²SCAN+rVV10", "program": "dft", "energy_above_hull_meV_per_atom": 0, "band_gap_eV": 1.82, "magnetic_order": "none"}, "notes_on_the_results": {"notes": ["At their nearest, the two edges' k-points lie 0.18 Å⁻¹ apart.", "Spin–orbit coupling doesn't change the gap in r²SCAN on this structure, and so is taken not to change HSE06's."]}, "run_times": {"this_property": ["HSE06 single point with band energies (42 atoms, 6 k-points, bands at 8 k-points): 5.9 min on 32 vCPUs (AMD EPYC).", "r²SCAN single point, 2 runs (42 atoms): 8 s (12 k-points) and 18 s (48 k-points) on 16 vCPUs (AMD EPYC).", "r²SCAN single point with band energies, 4 runs (42 atoms, 12 k-points): from 15 s (bands at 15 k-points) to 59 s (bands at 74 k-points) on 16 vCPUs, summing to 3.0 min.", "r²SCAN+SOC single point with band energies (42 atoms, 12 k-points, with a search for the band edges): 75 min on 16 vCPUs (AMD EPYC).", "Together these used 24 vCPU-hours.", "Of these, the runs added for a study of the band edges with spin–orbit coupling used 21 vCPU-hours."]}}